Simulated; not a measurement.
{"formula": "Cr2BrCl3", "space_group": "Pm", "property": "altermagnetism and spin splitting", "method": {"name": "r²SCAN+U+rVV10 (U = 1 eV on Cr)", "program": "dft", "known_error": "Its classing of a given order agreed with a second analysis for all 137 antiferromagnets in our tests, so it is as sure as the calculated order and structure."}, "notes": ["These values belong to the calculated collinear order, which may well not be the real one, and another order would have others.", "The remaining notes are on the crystal's structure and ground state.", "In our tests on five chlorides and bromides, the gap in r²SCAN with a U was up to 1.5 eV too narrow.", "r²SCAN+U+rVV10 can choose the wrong magnetic order, or give one to a crystal that really has none."], "caution": "The crystal's structure or ground state is in some doubt; see the notes after the results.", "structure": {"cell": {"a": 6.615, "b": 3.492, "c": 7.142, "beta": 120.11}, "sites": [["Cr", "1a", 0, 0, 0], ["Cr", "1b", 0.5008, 0.5, 0.5061], ["Br", "1a", 0.5168, 0, 0.2586], ["Cl", "1a", 0.4937, 0, 0.7333], ["Cl", "1b", 0.9997, 0.5, 0.7684], ["Cl", "1b", 0.9993, 0.5, 0.2312]], "relaxed_in": "r²SCAN+U+rVV10 (U = 1 eV on Cr)", "starting_structure": "a calculated one from the Open Quantum Materials Database"}, "values": {"is_altermagnet": false, "largest_spin_moment_within_a_sphere_μB": 3.45}, "ground_state": {"method": "r²SCAN+U+rVV10", "program": "dft", "energy_above_hull_meV_per_atom": 5, "magnetic_order": "antiferromagnetic"}, "notes_on_the_results": {"notes": ["In the calculated order, spins are opposed in all of the Cr1–Cr1 pairs at 3.49 Å and in all of the Cr2–Cr2 pairs at 3.49 Å. An element's sites are numbered as they come in the structure. The real crystal's pattern can be another.", "It isn't an altermagnet, since a translation takes one spin's atoms to the other's, which makes the two spins' bands the same at every k-point. None of the orders that were searched is one.", "The remaining notes are on the crystal's structure and ground state.", "In its magnetic order, a distortion strains the crystal by up to 0.5%, which is averaged out in the structure that is given."]}}